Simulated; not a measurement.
{"material": "amorphous C₈₇Si₁₃ at 2.571 g/cm³", "family": "covalent amorphous films", "design": {"base": "C", "second": "Si", "second_percent": 13, "third": null, "third_percent": 0, "fourth": null, "fourth_percent": 0, "packing": 83}, "nominal_atomic_percent": {"C": 87.0, "Si": 13.0}, "method": "One cell of this glass, which learned potentials quenched from the melt and DFT then relaxed. One cell's values scatter about the glass's. Springs hindered gas molecules from forming while it was hot, and where there is Si they also hinder any O from bonding to C or H. The density is an input. So fast a quench leaves far more dangling bonds than a real film has, and the composition may really crystallise or unmix. VASP then calculated the cells in r²SCAN+rVV10 at one k-point, without spin. A cell counts as relaxed if no force is over 0.15 eV/Å. A learned potential proposes how the ions follow a strain or a field, and directions in which it slides are pinned. That can leave one cell's modulus a fifth too high. The moduli are Voigt's averages, an upper bound. Neighbours are counted within 0.4 Å of the sum of their covalent radii but not across four-membered rings, and their means are over the atoms other than hydrogen. The mean bond length averages each kind of bond's median, and leaves out bonds to hydrogen. The formation energy is from the elements' crystals and molecules, whose runs had their own cutoff and k-meshes, with no correction. The electrons' responses are plain r²SCAN's. The spectrum is of independent electrons on a finer mesh, with the empty bands raised by HSE06's shift. The index is at 633 nm, from ε∞ in a finite field, with that spectrum's dispersion. A defect's absorption can pull a cell's index below √ε∞.", "check_against_measurements": {"summary": "Against measurements on deposited films, at their measured densities, this method's mean error, and its root-mean-square error in a change, were: Young's modulus 15% high and 31% (9 cases, and 4 with no value); index 31% high and 76% (10 cases, and 7 with no value); dielectric constant κ 4% low and 23% (13 cases, and 1 with no value). Over amorphous materials of all sorts, they were 1% high and 2% for 50 bond lengths, and 1% high and 13% for 53 coordination numbers. The index did no better than predicting no change. No formation energy or thermal conductivity was compared.", "properties": {"Young's modulus": {"bar": "missed, with an error in a change of 31%, against a bar of 22% and 143% for predicting no change", "least_change_taken_as_resolved": "37%"}, "dielectric constant κ": {"bar": "missed, with an error in a change of 23%, against a bar of 15% and 40% for predicting no change", "least_change_taken_as_resolved": "27%"}, "mean bond length": {"bar": "missed, with an error in a change of 2.7% among films, against a bar of 2% and 22% for predicting no change", "least_change_taken_as_resolved": "4%"}, "mean coordination number": {"bar": "missed, with an error in a change of 13% (15% among films), against a bar of 10% and 69% for predicting no change", "least_change_taken_as_resolved": "17%"}}, "failed": {"refractive index": "an error in a change of 76%, against a bar of 3.5% and 18% for predicting no change"}}, "atoms_in_the_cell": {"C": 87, "Si": 13}, "density_g_per_cm3": 2.571, "youngs_modulus_gpa": 313.251, "mean_coordination": 3.44, "mean_bond_length_angstrom": 1.599, "formation_energy_ev_per_atom": 0.578, "pressure_gpa": 2.189, "bulk_modulus_gpa": 198.291, "shear_modulus_gpa": 126.647, "hse06_gap_between_levels_at_gamma_ev": 0.567, "failures": ["It gave no response to a field. Its gap in r²SCAN is under 0.25 eV, which is too narrow for a finite field."], "structure_from_the_learned_potential": {"cubic_cell_side_angstrom": 9.693, "positions_angstrom": {"C": [[6.958, 6.653, 8.219], [8.379, 7.02, 8.115], [1.082, 0.701, 6.834], [1.193, 3.092, 2.315], [2.988, 3.091, 5.818], [6.493, 1.079, 4.495], [5.493, 3.005, 0.319], [0.62, 2.695, 0.9], [5.801, 9.665, 5.13], [5.968, 4.695, 8.266], [8.684, 3.751, 7.783], [8.728, 5.387, 2.198], [2.896, 3.37, 0.634], [7.785, 3.298, 8.731], [9.252, 8.354, 1.64], [1.836, 9.444, 4.827], [4.305, 8.378, 6.349], [5.002, 4.655, 2.26], [1.636, 2.987, 9.689], [2.77, 2.416, 7.359], [7.598, 7.298, 2.842], [8.714, 7.482, 0.766], [2.532, 9.678, 9.534], [2.617, 0.358, 2.251], [0.687, 8.135, 8.795], [7.607, 0.726, 9.301], [4.675, 0.395, 1.245], [1.901, 6.128, 6.321], [8.304, 2.715, 4.332], [3.196, 0.401, 0.974], [4.074, 2.542, 8.197], [6.101, 7.807, 7.84], [5.352, 6.429, 0.54], [5.056, 7.849, 0.287], [9.279, 8.821, 4.013], [8.915, 7.051, 6.783], [6.683, 5.543, 7.13], [3.284, 3.33, 3.317], [4.408, 9.485, 5.366], [4.054, 3.973, 5.876], [8.355, 1.005, 6.264], [1.671, 5.929, 3.848], [9.169, 7.485, 9.152], [9.618, 3.395, 4.605], [5.802, 3.517, 1.64], [7.604, 3.235, 3.23], [6.453, 2.641, 2.687], [2.737, 6.865, 3.788], [6.309, 3.335, 8.723], [4.786, 0.844, 2.695], [2.626, 3.217, 2.079], [5.927, 1.503, 3.282], [1.552, 3.163, 8.176], [6.706, 5.876, 0.976], [3.227, 0.164, 4.612], [3.57, 0.534, 3.279], [5.568, 6.196, 6.349], [0.117, 2.704, 7.791], [1.283, 8.999, 0.036], [3.068, 9.691, 8.164], [6.497, 4.796, 1.924], [0.036, 4.607, 5.269], [6.572, 8.408, 5.379], [4.03, 8.824, 7.772], [5.248, 5.894, 4.981], [4.373, 4.161, 3.486], [0.887, 9.359, 3.767], [9.664, 1.553, 6.855], [0.68, 9.093, 1.332], [2.325, 1.001, 7.373], [1.187, 5.518, 5.143], [5.71, 7.716, 6.448], [4.313, 5.784, 1.438], [1.133, 9.15, 6.087], [5.081, 8.254, 8.611], [4.645, 4.615, 4.748], [4.651, 8.569, 1.34], [5.543, 2.089, 7.957], [6.293, 5.785, 9.263], [7.733, 1.617, 5.009], [1.345, 9.595, 2.446], [2.39, 2.997, 4.432], [1.095, 2.932, 3.856], [8.631, 8.261, 2.927], [4.082, 3.013, 9.514], [7.881, 6.569, 1.541], [7.767, 4.5, 2.582]], "Si": [[6.128, 7.226, 3.919], [8.463, 5.18, 6.546], [0.899, 5.12, 2.317], [8.534, 8.706, 5.693], [2.147, 5.089, 7.972], [4.13, 7.291, 2.633], [8.869, 2.061, 9.505], [3.401, 6.934, 5.48], [4.362, 4.933, 7.439], [2.585, 5.367, 0.643], [0.959, 7.643, 7.011], [5.899, 1.199, 0.056], [6.987, 0.917, 7.583]]}}, "structure_relaxed_by_dft": {"cubic_cell_side_angstrom": 9.693, "positions_angstrom": {"C": [[6.988, 6.684, 8.194], [8.415, 7.074, 8.136], [0.839, 0.648, 7.024], [1.181, 3.062, 2.266], [2.992, 2.991, 5.764], [6.482, 1.066, 4.467], [5.488, 3.002, 0.272], [0.625, 2.654, 0.872], [5.775, 9.667, 5.113], [5.981, 4.704, 8.238], [8.708, 3.814, 7.813], [8.731, 5.378, 2.194], [2.892, 3.347, 0.573], [7.799, 3.338, 8.761], [9.297, 8.33, 1.724], [1.933, 9.64, 4.87], [4.272, 8.393, 6.363], [5.002, 4.663, 2.242], [1.644, 2.917, 9.635], [2.737, 2.279, 7.235], [7.651, 7.274, 2.902], [8.75, 7.485, 0.817], [2.534, 9.655, 9.61], [2.622, 0.4, 2.296], [0.707, 8.183, 8.834], [7.622, 0.711, 9.328], [4.672, 0.404, 1.244], [1.899, 6.124, 6.314], [8.293, 2.71, 4.319], [3.199, 0.419, 1.02], [4.056, 2.431, 8.138], [6.115, 7.835, 7.822], [5.371, 6.447, 0.513], [5.072, 7.876, 0.274], [9.345, 8.818, 4.14], [8.956, 7.197, 6.78], [6.696, 5.572, 7.098], [3.267, 3.337, 3.278], [4.416, 9.539, 5.401], [4.063, 3.885, 5.843], [8.259, 0.966, 6.245], [1.679, 5.955, 3.82], [9.195, 7.502, 9.188], [9.608, 3.396, 4.581], [5.786, 3.523, 1.604], [7.605, 3.219, 3.2], [6.449, 2.637, 2.652], [2.689, 6.956, 3.75], [6.32, 3.356, 8.71], [4.804, 0.853, 2.673], [2.624, 3.225, 2.038], [5.937, 1.499, 3.246], [1.552, 3.061, 8.112], [6.71, 5.899, 0.967], [3.279, 0.289, 4.622], [3.604, 0.598, 3.282], [5.525, 6.19, 6.374], [0.064, 2.719, 7.816], [1.292, 9.008, 0.121], [3.018, 9.615, 8.255], [6.493, 4.798, 1.897], [0.043, 4.614, 5.234], [6.503, 8.372, 5.341], [4.018, 8.812, 7.81], [5.163, 5.921, 4.986], [4.378, 4.165, 3.467], [0.912, 9.427, 3.883], [9.521, 1.512, 6.916], [0.71, 9.093, 1.424], [2.242, 0.725, 7.287], [1.195, 5.528, 5.111], [5.661, 7.716, 6.451], [4.301, 5.783, 1.385], [1.608, 9.377, 6.249], [5.122, 8.302, 8.61], [4.622, 4.598, 4.734], [4.629, 8.571, 1.325], [5.533, 2.029, 7.942], [6.312, 5.805, 9.237], [7.698, 1.613, 4.998], [1.356, 9.63, 2.528], [2.378, 2.968, 4.381], [1.072, 2.888, 3.805], [8.701, 8.208, 3.026], [4.07, 2.956, 9.448], [7.892, 6.579, 1.563], [7.771, 4.494, 2.562]], "Si": [[6.097, 7.163, 3.887], [8.494, 5.219, 6.545], [0.915, 5.133, 2.3], [8.34, 8.672, 5.699], [2.146, 5.04, 7.929], [4.108, 7.28, 2.598], [8.853, 2.069, 9.518], [3.409, 6.938, 5.427], [4.372, 4.884, 7.392], [2.57, 5.33, 0.589], [1.05, 7.735, 7.043], [5.92, 1.189, 0.072], [6.994, 0.962, 7.639]]}}, "run_times": ["melt and quenches on learned NEPs in LAMMPS, and an anneal on PET-MAD-S 1.6, 6 runs (100 atoms): 4,693 to 4,909 s each on 4 vCPUs (AMD EPYC).", "r²SCAN+rVV10 relaxation in VASP, 3 runs (100 atoms): 198 to 1,213 s each on 16 vCPUs (AMD EPYC, Intel Xeon).", "r²SCAN response to a field in VASP (100 atoms): 564 s on 16 vCPUs (Intel Xeon).", "r²SCAN+rVV10 force constants in VASP (100 atoms): 483 s on 16 vCPUs (AMD EPYC).", "r²SCAN+rVV10 elastic constants in VASP, 3 runs (100 atoms): 387 to 770 s each on 16 vCPUs (AMD EPYC, Intel Xeon).", "HSE06 levels in VASP, 3 runs (100 atoms): 45 to 96 s each on 16 vCPUs (AMD EPYC, Intel Xeon).", "r²SCAN optical spectrum in VASP, 3 runs (100 atoms): 141 to 243 s each on 16 vCPUs (AMD EPYC, Intel Xeon).", "r²SCAN response to a field in VASP, with no result, 2 runs: 29 to 45 s each on 16 vCPUs (AMD EPYC, Intel Xeon)."]}